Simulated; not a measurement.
{"formula": "YSc4Pt5", "space_group": "P4/mmm", "property": "plasma frequency and Fermi velocity", "method": {"name": "r²SCAN", "program": "The DFT code and BoltzTraP2 26.3.1", "known_error": "In our tests on 28 metals, its plasma frequencies missed the measured ones by 13% in the median and were mostly too high, most of all in the magnets Fe and FeSn, at 1.7 and 2.6 times the measured."}, "notes": ["BoltzTraP2 interpolated the bands from 1890 irreducible k-points. The sums over the Fermi surface are at 300 K, without spin–orbit coupling. The plasma frequency is Drude's, unscreened. All electrons are taken to have one mean free path λ, which isn't calculated. Correlations that make electrons heavier are left out."], "values": {"plasma_frequency_eV": 5.55, "rms_fermi_velocity_1e5_m_per_s": 6.71, "resistivity_times_mean_free_path_1e-16_ohm_m2": 11.4, "lowest_plasma_frequency_eV": 2.71, "highest_plasma_frequency_eV": 6.52, "resistivity_times_mean_free_path_along_best_axis_1e-16_ohm_m2": 8.53, "resistivity_times_mean_free_path_along_worst_axis_1e-16_ohm_m2": 34.3}, "structure": {"cell": {"a": 3.331, "c": 16.538}, "sites": [["Y", "1a", 0, 0, 0], ["Sc", "2g", 0, 0, 0.2092], ["Sc", "2g", 0, 0, 0.4035], ["Pt", "1d", 0.5, 0.5, 0.5], ["Pt", "2h", 0.5, 0.5, 0.1184], ["Pt", "2h", 0.5, 0.5, 0.3096]], "relaxed_in": "r²SCAN", "starting_structure": "a calculated one from the Alexandria database"}, "ground_state": {"method": "r²SCAN", "program": "dft", "energy_above_hull_meV_per_atom": 29, "magnetic_order": "none"}, "notes_on_the_results": {"notes": ["The plasma frequency is 6.52 eV in the ab plane and 2.71 along c, with a root mean square of 5.55. On their own k-mesh, these sums have 0.48 states per eV and atom at the Fermi level.", "The resistivity times λ is 8.53 × 10⁻¹⁶ Ω m² in the ab plane and 34.3 along c, with a harmonic mean of 11.4."]}, "run_times": {"this_property": ["r²SCAN single point with band energies (10 atoms, 288 k-points, bands at 56 k-points): 25 s on 4 vCPUs (AMD EPYC).", "r²SCAN single point with band energies, 9 runs (10 atoms, 288 k-points): from 10 s (bands at 128 k-points) to 29 s (bands at 945 k-points) on 16 vCPUs (AMD EPYC), summing to 3.1 min.", "BoltzTraP2, band interpolation and Boltzmann transport, 5 runs (10 atoms, 10 bands): from 11 s (304 irreducible k-points) to 32 s (1,890 irreducible k-points) on 4 vCPUs (AMD EPYC), summing to 86 s.", "Together these used 56 vCPU-minutes."]}}